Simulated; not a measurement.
{"formula": "LaRhSbO", "space_group": "P4/nmm", "property": "Bader charges", "method": {"name": "r²SCAN, with Bader's analysis of the density", "program": "our DFT code", "known_error": "In our tests on over 100 crystals, our DFT code's and VASP's mean charges of an element differed by 0.01 e in the median, and by about 0.3 e at most, in perchlorates, where our DFT code's match a calculation with all the electrons."}, "notes": ["A Bader charge is not an oxidation state: in a salt it's usually smaller, and in an alloy it also counts how the atoms share the space.", "Our own script averages the atoms' charges, and gives any maximum of the density on a bond between two like atoms of a non-metal or metalloid to those atoms.", "Electrons between the atoms, as in an electride, count as an atom's unless the density has a maximum there.", "The values leave out spin–orbit coupling."], "structure": {"origin_choice": 2, "cell": {"a": 4.227, "c": 9.031}, "sites": [["La", "2c", 0.25, 0.25, 0.3726], ["Rh", "2a", 0.75, 0.25, 0], ["Sb", "2c", 0.25, 0.25, 0.835], ["O", "2b", 0.75, 0.25, 0.5]], "relaxed_in": "r²SCAN", "starting_structure": "a calculated one from the Alexandria database"}, "values": {"mean_charges_e": {"La": 1.98, "Rh": -0.52, "Sb": -0.1, "O": -1.36}, "mean_basin_volumes_Å3": {"La": 20.1, "Rh": 20.2, "Sb": 26.7, "O": 13.7}}, "ground_state": {"method": "r²SCAN", "program": "our DFT code", "energy_above_hull_meV_per_atom": 0, "magnetic_order": "none"}, "run_times": {"this_property": ["Our DFT code, r²SCAN single point with Bader charges (8 atoms, 576 k-points): 27 s on 4 vCPUs (AMD EPYC)."]}}